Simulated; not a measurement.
{"formula": "C16H13ClOS", "space_group": "Cc", "property": "band gap under pressure", "method": {"name": "r²SCAN+rVV10, from cells of slightly less and more volume with the shape and atoms relaxed, at 0 K", "program": "dft", "known_error": "In our tests of r²SCAN on nine mostly stiff crystals without moments, the gap's dE/d ln V was on average 1.0 eV from the measured one and its dE/dP 7 meV per GPa, though a soft crystal's error per GPa can be many times that."}, "notes": ["Its molecules, chains or layers are only weakly bound to one another, so the modulus, and any slope per GPa, is rough."], "caution": "The crystal's structure or ground state is in some doubt; see the notes after the results.", "values": {"gap_slope_with_pressure_meV_per_GPa": -156, "gap_slope_with_log_volume_eV": 1.83, "least_direct_gap_slope_with_log_volume_eV": 1.83, "hydrostatic_bulk_modulus_GPa": 11.7}, "structure": {"cell": {"a": 33.157, "b": 6.83, "c": 5.759, "beta": 91.03}, "sites": [["C", "4a", 0, 0.1689, 0], ["C", "4a", 0.0046, 0.3301, 0.5609], ["C", "4a", 0.0374, 0.1888, 0.8995], ["C", "4a", 0.0401, 0.271, 0.6782], ["C", "4a", 0.1224, 0.2272, 0.7474], ["C", "4a", 0.2355, 0.2638, 0.3255], ["C", "4a", 0.2428, 0.1858, 0.5454], ["C", "4a", 0.2667, 0.3271, 0.1864], ["C", "4a", 0.2823, 0.1753, 0.6272], ["C", "4a", 0.3061, 0.3114, 0.2688], ["C", "4a", 0.3143, 0.2377, 0.4909], ["C", "4a", 0.3559, 0.2344, 0.5925], ["C", "4a", 0.3897, 0.2353, 0.4325], ["C", "4a", 0.4271, 0.2804, 0.512], ["C", "4a", 0.4644, 0.2709, 0.3866], ["C", "4a", 0.4675, 0.1915, 0.1621], ["H", "4a", 0.0066, 0.396, 0.3904], ["H", "4a", 0.064, 0.1406, 0.9951], ["H", "4a", 0.119, 0.3121, 0.9063], ["H", "4a", 0.12, 0.0706, 0.7829], ["H", "4a", 0.1516, 0.2592, 0.6731], ["H", "4a", 0.2181, 0.135, 0.6501], ["H", "4a", 0.2602, 0.3875, 0.0162], ["H", "4a", 0.289, 0.1175, 0.7987], ["H", "4a", 0.3303, 0.3581, 0.1577], ["H", "4a", 0.384, 0.1972, 0.2521], ["H", "4a", 0.4298, 0.3252, 0.6931], ["H", "4a", 0.4406, 0.1421, 0.0687], ["H", "4a", 0.4982, 0.3942, 0.6721], ["O", "4a", 0.3607, 0.2318, 0.8053], ["S", "4a", 0.0856, 0.3058, 0.5341], ["Cl", "4a", 0.1862, 0.2819, 0.2184]], "relaxed_in": "r²SCAN+rVV10", "starting_structure": "a measured one from the Crystallography Open Database"}, "ground_state": {"method": "r²SCAN+rVV10", "program": "dft", "energy_above_hull_meV_per_atom": 191, "band_gap_eV": 1.84, "magnetic_order": "none"}, "notes_on_the_results": {"notes": ["With 2% less and more volume (steps of 0.02 in ln V), and the shape and atoms relaxed, the pressure changes by +0.26 and −0.21 GPa, which is a bulk modulus of 11.7 GPa. Each 1% of volume changes a by 0.21%, b by 0.51% and c by 0.28%, and the angles too.", "The r²SCAN+rVV10 gap changes by −38 meV when squeezed and by +36 meV when stretched, so dE/d ln V is 1.83 eV and dE/dP is −155.8 meV per GPa.", "The gap stays direct, so the least direct gap has nearly the same slope.", "The remaining notes are on the crystal's structure and ground state.", "In our tests on crystals of molecules, so narrow a gap in r²SCAN+rVV10 was typically 25 to 40% narrower than HSE06's, which may itself be too narrow."]}, "run_times": {"this_property": ["r²SCAN+rVV10 relaxation in a fixed cell, 9 runs (64 atoms, 72 k-points): from 1.9 min (1 step) to 3.7 min (9 steps) on 16 vCPUs (Intel Xeon), summing to 24 min.", "r²SCAN+rVV10 single point with band energies, 3 runs (64 atoms, 20 k-points, bands at 46 k-points): 35 to 52 s each on 16 vCPUs (Intel Xeon), summing to 2.2 min.", "Together these used 7.0 vCPU-hours."]}}